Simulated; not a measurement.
{"formula": "C5H9NOS", "space_group": "P2_1/c", "property": "electric field gradients and quadrupole couplings", "method": {"name": "r²SCAN+rVV10", "program": "dft", "known_error": "In our tests on 74 crystals, 83 quadrupole couplings of various elements lay typically 10% from the measured ones, and within 25% four times in five, though small ones can be far off."}, "notes": ["The gradients are for atoms at rest. Vzz is the tensor's principal value of largest size. A coupling is the size of eQVzz/h, for the isotope's tabulated quadrupole moment Q (Stone, IAEA, INDC(NDS)-0833, 2021). A site's number counts its element's sites in the structure's order.", "Our tests had no ²H, and no ¹⁴N in a molecule. Where water or a CH₃, NH₃ or NH₄ group turns, a measured coupling is an average, and can be far smaller.", "The remaining notes are on the crystal's structure and ground state.", "In a crystal of molecules, the gap in r²SCAN+rVV10 was typically 35 to 45% narrower than by G₀W₀ in our tests."], "values": {"sites": {"C1": {"Vzz_1e21_V_per_m2": 0.72, "asymmetry": 0.37}, "C2": {"Vzz_1e21_V_per_m2": 3.09, "asymmetry": 0.15}, "C3": {"Vzz_1e21_V_per_m2": -2.84, "asymmetry": 0.69}, "C4": {"Vzz_1e21_V_per_m2": 0.86, "asymmetry": 0.41}, "C5": {"Vzz_1e21_V_per_m2": 5.14, "asymmetry": 0.27}, "H1": {"Vzz_1e21_V_per_m2": 2.78, "asymmetry": 0.03, "isotope": "2H", "quadrupole_coupling_size_MHz": 0.192, "highest_NQR_line_MHz": 0.145}, "H2": {"Vzz_1e21_V_per_m2": 2.95, "asymmetry": 0.19, "isotope": "2H", "quadrupole_coupling_size_MHz": 0.204, "highest_NQR_line_MHz": 0.162}, "H3": {"Vzz_1e21_V_per_m2": 2.76, "asymmetry": 0.02, "isotope": "2H", "quadrupole_coupling_size_MHz": 0.191, "highest_NQR_line_MHz": 0.144}, "H4": {"Vzz_1e21_V_per_m2": 2.78, "asymmetry": 0.04, "isotope": "2H", "quadrupole_coupling_size_MHz": 0.192, "highest_NQR_line_MHz": 0.146}, "H5": {"Vzz_1e21_V_per_m2": 2.81, "asymmetry": 0.03, "isotope": "2H", "quadrupole_coupling_size_MHz": 0.194, "highest_NQR_line_MHz": 0.147}, "H6": {"Vzz_1e21_V_per_m2": 2.62, "asymmetry": 0.06, "isotope": "2H", "quadrupole_coupling_size_MHz": 0.181, "highest_NQR_line_MHz": 0.138}, "H7": {"Vzz_1e21_V_per_m2": 2.59, "asymmetry": 0.07, "isotope": "2H", "quadrupole_coupling_size_MHz": 0.179, "highest_NQR_line_MHz": 0.138}, "H8": {"Vzz_1e21_V_per_m2": 2.78, "asymmetry": 0.03, "isotope": "2H", "quadrupole_coupling_size_MHz": 0.192, "highest_NQR_line_MHz": 0.145}, "H9": {"Vzz_1e21_V_per_m2": 2.81, "asymmetry": 0.03, "isotope": "2H", "quadrupole_coupling_size_MHz": 0.194, "highest_NQR_line_MHz": 0.147}, "O": {"Vzz_1e21_V_per_m2": 15.9, "asymmetry": 0.64, "isotope": "17O", "quadrupole_coupling_size_MHz": 9.86, "highest_NQR_line_MHz": 2.77}, "N": {"Vzz_1e21_V_per_m2": -7.1, "asymmetry": 0.31, "Vzz_axis": "at 85° to the line to its nearest atom, an H", "isotope": "14N", "quadrupole_coupling_size_MHz": 3.51, "highest_NQR_line_MHz": 2.9}, "S": {"Vzz_1e21_V_per_m2": 20.8, "asymmetry": 0.55, "isotope": "33S", "quadrupole_coupling_size_MHz": 34.9, "highest_NQR_line_MHz": 18.3}}}, "structure": {"cell": {"a": 5.553, "b": 16.665, "c": 8.429, "beta": 122.18}, "sites": [["C", "4e", 0.0625, 0.1577, 0.3729], ["C", "4e", 0.2206, 0.6259, 0.2887], ["C", "4e", 0.221, 0.6222, 0.5649], ["C", "4e", 0.3756, 0.576, 0.2199], ["C", "4e", 0.4075, 0.6926, 0.424], ["H", "4e", 0.0271, 0.1935, 0.4672], ["H", "4e", 0.0653, 0.5259, 0.3812], ["H", "4e", 0.207, 0.1086, 0.453], ["H", "4e", 0.1648, 0.1956, 0.3196], ["H", "4e", 0.2462, 0.5248, 0.1378], ["H", "4e", 0.3589, 0.7522, 0.3615], ["H", "4e", 0.3662, 0.1788, 0.0078], ["H", "4e", 0.4182, 0.6121, 0.1295], ["H", "4e", 0.4237, 0.0535, 0.1625], ["O", "4e", 0.3421, 0.6926, 0.5707], ["N", "4e", 0.1727, 0.5795, 0.4181], ["S", "4e", 0.1479, 0.5979, 0.7273]], "relaxed_in": "r²SCAN+rVV10", "starting_structure": "a measured one from the Crystallography Open Database"}, "ground_state": {"method": "r²SCAN+rVV10", "program": "dft", "energy_above_hull_meV_per_atom": 137, "magnetic_order": "none"}, "notes_on_the_results": {"notes": ["By Löwdin's projections, N's p orbital along the axis of Vzz holds 1.58 electrons, and the two across it 1.23 each on average. These counts move charge from anions to cations, so they compare only between sites with like neighbours, and to about 0.03 electron. In our tests such counts followed large changes of a gradient, but not always those of about 10%.", "The remaining notes are on the crystal's structure and ground state.", "Its volume ends 6% smaller than in the measured structure from which it began. The calculation leaves out thermal and zero-point expansion."]}, "run_times": {"this_property": ["r²SCAN+rVV10 single point with electric field gradients (68 atoms, 72 k-points): 24 s on 16 vCPUs (Intel Xeon).", "r²SCAN+rVV10 single point (68 atoms, 72 k-points): 37 s on 16 vCPUs (Intel Xeon).", "Together these used 16 vCPU-minutes."]}}